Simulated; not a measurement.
{"formula": "Ni31Si12", "space_group": "P321", "property": "the elastic constants, and the bulk, shear and Young's moduli", "method": {"name": "small strains, starting from the crystal as relaxed in AM05", "program": "VASP 6.6.1", "run_in": "AM05", "as_run": ["VASP strained the relaxed crystal, in AM05."], "in_general": "The cell is strained slightly along each independent direction, its atoms are relaxed, and the elastic constants are read from the stresses, in the ground state's own method and magnetic order. The moduli are Hill's means for a dense polycrystal at 0 K. They say how a perfect crystal gives at first, and nothing of when it yields or breaks. Our DFT code, VASP or ABINIT gives the forces and stresses, and our own scripts fit the constants to them. Outside our DFT code they also relax the atoms, and they correct VASP's stress for its cutoff."}, "notes": ["VASP strained the relaxed crystal, in AM05."], "structure": {"cell": {"a": 6.589, "c": 12.108}, "sites": [["Ni", "1a", 0, 0, 0], ["Ni", "2c", 0, 0, 0.4025], ["Ni", "2d", "1/3", "2/3", 0.0665], ["Ni", "2d", "1/3", "2/3", 0.572], ["Ni", "6g", 0.0334, 0.3581, 0.1951], ["Ni", "6g", 0.0366, 0.7019, 0.6977], ["Ni", "6g", 0.058, 0.692, 0.9031], ["Ni", "6g", 0.0752, 0.4088, 0.4041], ["Si", "2c", 0, 0, 0.2061], ["Si", "2d", "1/3", "2/3", 0.2744], ["Si", "2d", "1/3", "2/3", 0.7765], ["Si", "3e", 0.3506, 0, 0], ["Si", "3f", 0.682, 0, 0.5]], "relaxed_in": "AM05", "starting_structure": "a measured one from the Crystallography Open Database"}, "values": {"bulk_modulus_in_GPa": 226, "shear_modulus_in_GPa": 77, "Young's_modulus_in_GPa": 207}, "notes_on_the_results": {"notes": ["Elastic constants in GPa (atoms relaxed under strains of about 2%, x along a and y in the plane of a and b): C₁₁ = 345, C₁₂ = 183, C₁₃ = 160, C₃₃ = 341, C₄₄ = 65.5, C₁₄ = −1.5.", "A polycrystal, by Hill's mean: bulk modulus 226 GPa, shear modulus 76.9 GPa, Young's modulus 207 GPa, Poisson's ratio 0.35."]}, "run_times": {"this_calculation": ["The learned potential PET-OMat, finite-difference Hessian to precondition DFT's relaxation, 4 runs (43 atoms): 40 to 41 s each on 4 vCPUs (AMD EPYC), summing to 2.7 min.", "VASP, AM05 relaxation in a fixed cell for the elastic constants, 4 runs (43 atoms, 405 k-points): from 4.1 h (4 steps) to 16 h (13 steps) on 32 vCPUs, summing to 41 h.", "Together these used 1326 vCPU-hours."]}}